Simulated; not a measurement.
{"formula": "Tl3Mn2SbSe6", "space_group": "C2/m", "property": "magnetic ground state among collinear orders", "method": {"name": "r²SCAN+rVV10", "program": "dft", "known_error": "On metals of V to Ni other than oxides and halides in our tests, it told rightly whether a magnet has a net moment or is an antiferromagnet in 82 of 96, made strong magnets' net moments 14% too large on average, and gave moments to 13 of 22 that have no magnetic order. Its competing phases and elements may have used any of our builds. Put on one zero, their energies agreed within 0.13 meV per atom in nine of ten, but about one magnetic run in fifty ended in another state."}, "notes": ["The moments are spins alone, and a site's is that within a sphere whose radius is about 0.4 of its atom's shortest bond.", "A label such as Se1 counts that element's sites, in the structure's order.", "The values with spin–orbit coupling rest on a further run, with no atom moved and the spins started along c. All the others leave it out.", "The polarisation is averaged over about 0.1 eV.", "Moments that are too large can reverse the polarisation's sign, as they do in iron.", "In our tests, without rVV10, r²SCAN made most magnetic metals' net moments too large, a few by over half. A weak moment can be several times too large, and even a large one may not be real.", "Without a U, r²SCAN+rVV10 can turn an insulating sulfide or selenide with moments into a metal, as r²SCAN did GaV₄S₈ in our tests, though most such metals had no gap in HSE06 either."], "caution": "Some of these results are doubtful; see the notes after them.", "structure": {"cell": {"a": 6.863, "b": 11.85, "c": 7.652, "beta": 107.44}, "sites": [["Tl", "2a", 0, 0, 0], ["Tl", "4g", 0, 0.3388, 0], ["Mn", "4h", 0, 0.1674, 0.5], ["Sb", "2d", 0, 0.5, 0.5], ["Se", "4i", 0.2142, 0, 0.6974], ["Se", "8j", 0.2422, 0.3244, 0.701]], "relaxed_in": "r²SCAN+rVV10", "starting_structure": "a calculated one from the Alexandria database"}, "values": {"magnetic_order": "ferromagnetic", "kind_of_order_is_decided_in_this_method": true, "net_moment_μB_per_formula_unit": 8.15, "magnetisation_T": 0.32, "site_moments_μB": {"Mn": 4.15, "Se1": -0.1, "Se2": -0.08}, "spin_polarisation_at_fermi_level_percent": 88, "with_spin_orbit": {"sizes_of_spin_moments_μB": {"Mn": 4.15}, "net_spin_moment_μB_per_formula_unit": 8.21}, "without_it_on_the_same_k_points": {"sizes_of_spin_moments_μB": {"Mn": 4.15}, "net_spin_moment_μB_per_formula_unit": 8.21}, "list_of_orders": [{"order": "parallel spins", "energy_meV_per_magnetic_atom": 0}, {"order": "spins opposed in none of the Mn–Mn pairs at 3.95 Å, none at 3.97 Å and half at 7.64 Å", "energy_meV_per_magnetic_atom": 52}, {"order": "spins opposed in none of the Mn–Mn pairs at 3.95 Å, all at 3.97 Å and all at 7.64 Å", "energy_meV_per_magnetic_atom": 88}, {"order": "spins opposed in all of the Mn–Mn pairs at 3.95 Å, none at 3.97 Å and all at 7.64 Å", "energy_meV_per_magnetic_atom": 95}]}, "ground_state": {"method": "r²SCAN+rVV10", "program": "dft", "energy_above_hull_meV_per_atom": 7}, "notes_on_the_results": {"notes": ["By their coarse meshes of k-points, the list's energies can be several meV off.", "This is the lowest state found from 11 collinear starts. The list's distances and energies, per Mn, are from rougher runs with fewer k-points, on the structure relaxed from parallel spins. With the two compared states relaxed and with the full k-points, the best other state of short period (spins opposed in none of the pairs at 3.95 Å, all at 3.97 Å and all at 7.64 Å) lies 88 meV per Mn higher. An order that turns over less often, as with two layers up and two down, or unevenly, as with one spin in four, lies closer to parallel spins, at +52 meV per Mn in the rougher runs, but isn't counted as the best other state. The list leaves out further states, from +105 up."]}}